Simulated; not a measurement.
{"formula": "Bi2Ge2Te5", "space_group": "R3m", "property": "spin–orbit splittings at the band edges", "method": {"name": "r²SCAN with spin–orbit coupling", "program": "dft", "known_error": "In our tests on 11 semiconductors with no atom heavier than tellurium, r²SCAN's split-off energies were typically 5% under the measured ones (in Carrier and Wei, arXiv:cond-mat/0403409), while its gaps are usually too narrow, and its spin splittings have had only one test against measurement (Sakano et al., arXiv:1205.3005)."}, "notes": ["The bands, and so the gap, were made self-consistent with spin–orbit coupling, with no atom moved.", "The remaining notes are on the crystal's structure and ground state.", "Without spin–orbit coupling, the gap in r²SCAN+rVV10 of a compound of Pb, Bi or Po can be far wider than the real one, as it is in PbTe and Bi₂Te₃.", "With spin–orbit coupling a gap in r²SCAN+rVV10 is usually too narrow, so it needn't be nearer the real one than the gap without."], "caution": "The crystal's structure or ground state is in some doubt; see the notes after the results.", "structure": {"cell": {"a": 4.264, "c": 54.364}, "sites": [["Bi", "3a", 0, 0, 0], ["Bi", "3a", 0, 0, 0.4108], ["Ge", "3a", 0, 0, 0.1944], ["Ge", "3a", 0, 0, 0.5936], ["Te", "3a", 0, 0, 0.1099], ["Te", "3a", 0, 0, 0.2999], ["Te", "3a", 0, 0, 0.5025], ["Te", "3a", 0, 0, 0.7045], ["Te", "3a", 0, 0, 0.9013]], "relaxed_in": "r²SCAN+rVV10", "starting_structure": "a calculated one from the Alexandria database"}, "values": {"r²SCAN_gap_without_the_coupling_eV": 0.39, "r²SCAN_gap_with_the_coupling_eV": 0.0}, "ground_state": {"method": "r²SCAN+rVV10", "program": "dft", "energy_above_hull_meV_per_atom": 48, "magnetic_order": "none"}, "notes_on_the_results": {"notes": ["With the coupling any gap is under 0.05 eV in this functional, so there are no band edges to tell of.", "The remaining notes are on the crystal's structure and ground state.", "Another structure of this formula, one from the Materials Project in space group P-3m1, lies 12 meV per atom below the crystal."]}, "run_times": {"this_property": ["r²SCAN single point, 2 runs (9 atoms): 9 s (49 k-points) and 14 s (169 k-points) on 4 vCPUs (AMD EPYC).", "r²SCAN single point with band energies, 4 runs (9 atoms, 100 k-points): from 13 s (bands at 12 k-points) to 28 s (bands at 57 k-points) on 4 vCPUs (AMD EPYC), summing to 92 s.", "r²SCAN+SOC single point with band energies (9 atoms, 64 k-points, with a search for the band edges over many further k-points): 98 s on 16 vCPUs (AMD EPYC).", "Together these used 34 vCPU-minutes."]}}